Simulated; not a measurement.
{"formula": "Ca2NiPt4Ga3", "space_group": "P-4m2", "property": "Bader charges", "method": {"name": "r²SCAN, with Bader's analysis of the density", "program": "our DFT code", "known_error": "In our tests on over 100 crystals, our DFT code's and VASP's mean charges of an element differed by 0.01 e in the median, and by about 0.3 e at most, in perchlorates, where our DFT code's match a calculation with all the electrons."}, "notes": ["Sites are numbered by element in the order of the structure's list, and are given only where an element's atoms differ by 0.05 e or more.", "A Bader charge is not an oxidation state: in a salt it's usually smaller, and in an alloy it also counts how the atoms share the space.", "Our own script averages the atoms' charges, and gives any maximum of the density on a bond between two like atoms of a non-metal or metalloid to those atoms.", "Electrons between the atoms, as in an electride, count as an atom's unless the density has a maximum there.", "The values leave out spin–orbit coupling."], "caution": "The crystal's structure or ground state is in some doubt; see the notes after the results.", "structure": {"cell": {"a": 4.088, "c": 10.789}, "sites": [["Ca", "2g", 0, 0.5, 0.2409], ["Ni", "1a", 0, 0, 0], ["Pt", "1c", 0.5, 0.5, 0.5], ["Pt", "1d", 0, 0, 0.5], ["Pt", "2g", 0, 0.5, 0.8626], ["Ga", "1b", 0.5, 0.5, 0], ["Ga", "2g", 0, 0.5, 0.6361]], "relaxed_in": "r²SCAN", "starting_structure": "a calculated one from the Alexandria database"}, "values": {"mean_charges_e": {"Ca": 1.45, "Ni": 0.08, "Pt": -1.13, "Ga": 0.51}, "charges_of_unlike_sites_e": {"Pt1": -0.88, "Pt2": -0.86, "Pt3": -1.39, "Ga1": 0.55, "Ga2": 0.49}, "mean_basin_volumes_Å3": {"Ca": 13.2, "Ni": 13.8, "Pt": 24.3, "Ga": 14.2}}, "ground_state": {"method": "r²SCAN", "program": "our DFT code", "energy_above_hull_meV_per_atom": 54, "magnetic_order": "ferromagnetic", "kind_of_order_is_decided_in_this_method": false}, "notes_on_the_results": {"notes": ["The remaining notes are on the crystal's structure and ground state.", "The magnetic order is undecided, since the lowest states are too close to rank with confidence. DFT often gives a metal weak moments that the real one lacks, so this one's may not be real."]}, "run_times": {"this_property": ["Our DFT code, r²SCAN single point with Bader charges (10 atoms, 486 k-points, spin-polarised): 3.0 min on 4 vCPUs (AMD EPYC)."]}}